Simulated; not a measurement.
{"formula": "MgCd2Se3", "space_group": "Imm2", "property": "orbital make-up of the electronic states", "method": {"name": "r²SCAN+rVV10, with Löwdin's projections of the states", "program": "our DFT code", "known_error": "In our tests on 61 crystals, our DFT code and VASP agreed within 0.05 eV on a centre and 1 point on a share nine times in ten, but another choice of orbitals often changes a share by 10 to 60% of itself, and typically moves a centre by 0.1 eV, or by 0.3 for an early metal's d and 0.7 for a metal's p."}, "notes": ["Our DFT code projects the states on free atoms' orbitals, made orthogonal by Löwdin's method, and our own script averages over energy, so counts and shares are approximate.", "A shell's centre is the mean energy of the middle 80% of its filled states, over all its element's atoms, and its marks are the means around their 10% and 90% points. Its count includes its share of the bonds, so a formally empty shell has one too.", "In our tests against measurement (in arXiv:1505.05245 and arXiv:2007.11150), r²SCAN put the d states of Zn and Cd 1.6 to 3.2 eV too high.", "Energies are from the valence-band top, and states are counted down to −17 eV. A shell may have gaps between its marks, so its centre is a mean and needn't be a level. Weight in a distant band can pull a mark far out, and the centre too.", "The shares of the highest filled and the lowest empty state are means over any states that are degenerate with them. Those within 0.3 eV can differ, since a flatter band nearby can outweigh that state.", "These states are calculated without spin–orbit coupling, which would split Se 4p.", "The remaining notes are on the crystal's structure and ground state.", "The gap in r²SCAN+rVV10 is typically 20 to 30% too narrow, by our tests."], "caution": "Some of these results are doubtful; see the notes after them.", "structure": {"cell": {"a": 4.277, "b": 12.811, "c": 6.036}, "sites": [["Mg", "2a", 0, 0, 0], ["Cd", "4d", 0, 0.3343, 0.0033], ["Se", "2b", 0, 0.5, 0.2653], ["Se", "4d", 0, 0.1627, 0.2462]], "relaxed_in": "r²SCAN+rVV10", "starting_structure": "a calculated one from the Alexandria database"}, "values": {"filled_shells": {"Cd 4d": {"electrons_per_atom": 10.0, "centre_eV": -7.64, "lower_mark_eV": -7.8, "upper_mark_eV": -7.4}, "Se 4p": {"electrons_per_atom": 5.3, "centre_eV": -1.8, "lower_mark_eV": -3.8, "upper_mark_eV": -0.6}}, "shares_within_0.3_eV_of_the_valence_band_top_percent": {"Se 4p": 93, "Cd 4d": 4, "the rest": 2}, "shares_within_0.3_eV_of_the_conduction_band_bottom_percent": {"Se 4p": 10, "the rest": 90}, "shares_of_the_highest_filled_state_percent": {"Se 4p": 94, "Cd 4d": 5, "the rest": 1}, "shares_of_the_lowest_empty_state_percent": {"Se 4p": 3, "the rest": 97}}, "ground_state": {"method": "r²SCAN+rVV10", "program": "our DFT code", "energy_above_hull_meV_per_atom": 9, "magnetic_order": "none"}, "notes_on_the_results": {"notes": ["The rest of the states lies in shells that aren't named, such as most elements' outer s, or in no orbital, as between the atoms. At the conduction-band bottom it is so large that the named shells are a poor description. Most metals' empty p shells aren't projected on, so their neighbours' counts and shares take in part of that weight."]}, "run_times": {"this_property": ["Our DFT code, r²SCAN+rVV10 single point with density of states (6 atoms, 6×6×6 k-mesh, 14×14×14 k-mesh for the density of states): 22 s on 16 vCPUs (AMD EPYC)."]}}